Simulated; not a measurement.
{"step": "CH3NCH2CH2N* → CH2NCH2CH2N* + H*", "face": "NiAl(110)", "about": "Part of a network of reactions for the thermal atomic layer deposition of NiAl on itself. The slab was cut from the crystal at rev-vdW-DF2's lattice (a = 2.881 Å), and is 6.2 Å thick, with its lowest 50% of atoms held and Al and Ni outermost. In rev-vdW-DF2 it had the lowest surface energy of 8 endings of 5 low-index faces that aren't polar, each in its smallest cell, at chemical potentials midway between those of the film's equilibria with its two neighbouring solids. In rev-vdW-DF2's tests of this slab with Cl, CO and an adatom, a finer k-mesh than the energies' moved an energy of adsorption by up to 0.02 eV (1.2%), a wider cell (where the site was the same) by 0.01 eV (1.1%), and more held layers by 0.04 eV (2.9%), where the percentages are of those energies' mean size.", "method": "Plane-wave PAW DFT in our DFT code. rev-vdW-DF2 made the structures and vibrations, from starts that learned potentials proposed, and r²SCAN+rVV10, optB88-vdW and RPBE are single points on those structures. optB88-vdW is close kin to rev-vdW-DF2, so their agreement shows little, and RPBE has no dispersion, so it binds large fragments too weakly. A star marks what is adsorbed. Each fragment is alone in its cell on a clean face, where a film that grows is crowded and rough. Energies are electronic, with no zero-point energy unless they say so. The slab is Al32Ni32, with its lowest 32 atoms held, in a cell of 0.94 nm² by 22.5 Å, with a dipole correction. Its k-mesh is 2×2 shifted for structures and 3×3 for energies, which are extrapolated from a Gaussian smearing of 0.2 eV. Each energy had a search for lower electronic states. rev-vdW-DF2's also tested for a magnet, and the other methods have spin only where it found one. Wavenumbers are with the slab held still, so by the reduced mass the stretch of a bond to one of its atoms is too low, by up to about half where that atom is much the lighter. Reactants and products are each at their lowest found, and apart, from runs that aren't among those timed here. Atoms count as bonded within 1.22 times the sum of their covalent radii plus 0.1 Å, and hollows of different stacking aren't told apart.", "search": "The learned potential PET-MAD began 18 scans and 40 guesses with the bonds half made, and refined the lowest, which it also tried at 24 other places. Another learned potential climbed from 32 copies of the lowest tops. DFT tried 4 of the lowest paths, and a lower one may exist. Moves between sites and conformers are taken to be faster than the step. One calculator jumped between all these structures, which is the likely cause of any warning on its trajectory's energy.", "known_errors": ["Against 15 barriers of small molecules on Ru, Rh, Ir and NiAl, derived from measurements (three are those of functionals that match molecular beams, one of them RPBE), the mean absolute error was 0.41 eV (46% of the mean size) in rev-vdW-DF2, 0.50 (55%) in r²SCAN+rVV10, 0.35 (39%) in optB88-vdW and 0.16 (18%) in RPBE. On average rev-vdW-DF2 put the 7 from the gas 0.56 eV (77%) too low, the 5 splittings on the surface 0.29 eV (31%) too low and the 3 recombinations 0.28 eV (22%) too high. In rev-vdW-DF2, 29 differences between them of over 0.2 eV (0.87 on average) were 58% off, and 86% had the right sign. So rev-vdW-DF2 missed our pass mark (0.2 eV and 25%, with differences under 50% off and 85% right in sign). RPBE met it. Trends between faces are barely tested. No measured case had a halogen, a precursor or a large ligand, or was on Mo or a silicide.", "A random 162 steps were searched again on PET-MAD alone, about three times as hard and from another seed. In rev-vdW-DF2 its top was over 0.1 eV lower (about 14% of a typical barrier) in 24, and that much higher in 11. Only 10 of the lower ones were converged saddles that lead to the products, and those were at most 0.5 eV lower.", "As a test of the program alone, VASP made r²SCAN+rVV10 single points on the same structures for 1099 steps of smaller fragments without spin. Its barriers differed from our DFT code's by a mean 0.004 eV (0.6% of their mean size), and by at most 0.03."], "outcome": "The top is a saddle that was converged on DFT's forces, with a negative curvature along its mode. DFT relaxations from its two sides gave the structures before and after it. Those could stop at 0.05 eV/Å, so either may be a shelf and no true minimum.", "top_above_the_reactants_eV": {"rev-vdW-DF2": 1.12, "r²SCAN+rVV10": 1.17, "optB88-vdW": 1.17, "RPBE": 1.12, "range": "0.05 eV, 4% of their mean size (0.05 eV without RPBE)"}, "reaction_energy_eV": {"rev-vdW-DF2": 0.28, "r²SCAN+rVV10": 0.18, "optB88-vdW": 0.32, "RPBE": 0.44, "range": "0.26 eV, 85% of their mean size (0.14 eV without RPBE)", "signs": "agree"}, "rates": {"about": "By transition-state theory, at kT/h over the highest in free energy of the top and the two sides, with no tunnelling, diffusion or count of equivalent paths. Where two fragments meet, a constant is per site, and is to be multiplied by both coverages. The adsorbate's atoms vibrate harmonically on a rigid slab, with imaginary modes and those under 50 cm⁻¹ raised to that, which understates the entropy of what is loosely bound.", "°C": [200, 300, 400], "forward": {"rev-vdW-DF2_zero_point_change_to_the_top_eV": -0.17, "rev-vdW-DF2_prefactor_over_the_top_at_300_°C_per_s": "1.6e+13", "log10_rate_constant_per_s": {"rev-vdW-DF2": [3.0, 4.9, 6.2], "r²SCAN+rVV10": [2.5, 4.5, 5.8], "optB88-vdW": [2.5, 4.4, 5.8], "RPBE": [3.0, 4.8, 6.2], "range": [0.5, 0.5, 0.4], "range_without_RPBE": [0.5, 0.5, 0.4]}}, "backward": {"rev-vdW-DF2_zero_point_change_to_the_top_eV": -0.02, "rev-vdW-DF2_prefactor_over_the_top_at_300_°C_per_s": "4.4e+13", "log10_rate_constant_per_s": {"rev-vdW-DF2": [4.9, 6.5, 7.6], "r²SCAN+rVV10": [3.2, 5.1, 6.5], "optB88-vdW": [4.8, 6.4, 7.5], "RPBE": [6.5, 7.9, 8.8], "range": [3.3, 2.8, 2.3], "range_without_RPBE": [1.7, 1.4, 1.1]}}}, "in_rev-vdW-DF2": {"apart": {"CH3NCH2CH2N*": "N to 1 Al and 1 Ni; N to 2 Al and 1 Ni", "CH2NCH2CH2N*": "C to 1 Al; N to 1 Al and 1 Ni; N to 2 Al and 1 Ni", "H*": "H to 1 Al and 2 Ni"}, "along_the_path": {"before": {"eV_against_the_top_on_the_structures_mesh": -0.76, "parting_C1–H3_Å": 1.11, "bonded": "N to 1 Al; N to 2 Al and 2 Ni"}, "top": {"eV_against_the_top_on_the_structures_mesh": 0.0, "parting_C1–H3_Å": 1.79, "bonded": "H to 1 Ni; N to 1 Al; N to 2 Al and 2 Ni"}, "after": {"eV_against_the_top_on_the_structures_mesh": -0.41, "parting_C1–H3_Å": 3.1, "bonded": "H to 1 Al and 1 Ni; N to 1 Al; N to 2 Al and 2 Ni"}}, "at_the_top": {"bonds_to_the_slab_Å": {"H3–Ni(s)": [1.58], "N5–Al(s)": [1.96], "N12–Al(s)": [1.94, 2.17], "N12–Ni(s)": [2.01, 2.02]}, "own_bonds_Å": {"C1–N5": 1.32, "N5–C6": 1.46, "C6–C9": 1.53, "C9–N12": 1.49}, "bader_charge_e": -1.76, "bader_charges_e": {"C1": 0.55, "N5": -1.35, "C6": 0.33, "C9": 0.32, "N12": -1.55}, "work_function_eV": {"clean": 4.89, "with_it": 3.85}, "d_band_centre_of_the_bonded_atoms_when_clean_eV": -1.53, "largest_move_of_a_slab_atom_Å": 0.35, "wavenumbers_cm-1": "546i 92 127 154 215 270 278 296 403 454 496 546 606 764 828 883 979 999 1019 1049 1171 1190 1241 1307 1311 1326 1413 1422 1427 1513 2866 2896 2938 2950 2978 3085", "structure_Å": "C1 0.00 0.00 2.56; H2 -0.16 -0.53 3.50; H3 -0.24 -1.40 1.46; H4 1.02 0.05 2.17; N5 -0.87 0.90 2.15; C6 -2.11 1.10 2.88; H7 -1.93 1.15 3.96; H8 -2.81 0.26 2.68; C9 -2.74 2.39 2.36; H10 -2.16 3.26 2.74; H11 -3.77 2.48 2.74; N12 -2.71 2.41 0.88; Ni(s) -0.02 -1.31 -0.10; Al(s) -0.98 1.28 0.23; Al(s) -4.12 3.40 -0.01; Ni(s) -3.48 0.84 -0.12; Ni(s) -1.49 3.69 -0.10"}}, "run_times": ["a search for a fragment's poses with the learned potential PET-MAD (76 atoms): 973 s on 16 vCPUs (Intel Xeon).", "a search for a step's saddles with the learned potential PET-MAD (76 atoms): 699 s on 16 vCPUs (AMD EPYC).", "rev-vdW-DF2 search for a saddle and its ends in our DFT code, with the learned potential PET-MAD choosing the steps, 2 runs (76 atoms): 223 to 639 s each on 16 vCPUs (AMD EPYC).", "rev-vdW-DF2 relaxation of a slab in our DFT code (64 atoms): 23 s on 16 vCPUs (AMD EPYC).", "rev-vdW-DF2 single point on a slab in our DFT code, with a search for lower electronic states, 3 runs (64 to 76 atoms): 11 to 148 s each on 16 vCPUs (AMD EPYC).", "r²SCAN+rVV10 single point on a slab in our DFT code, with a search for lower electronic states, 2 runs (64 to 76 atoms): 71 to 386 s each on 16 vCPUs (AMD EPYC, Intel Xeon).", "optB88-vdW single point on a slab in our DFT code, with a search for lower electronic states, 2 runs (64 to 76 atoms): 18 to 38 s each on 16 vCPUs (AMD EPYC).", "RPBE single point on a slab in our DFT code, with a search for lower electronic states, 2 runs (64 to 76 atoms): 17 to 231 s each on 16 vCPUs (AMD EPYC, Intel Xeon).", "searches for saddles and their ends with a learned potential, and not DFT (76 atoms): 23 s on one shared H100.", "rev-vdW-DF2 force constants of an adsorbate by finite differences in our DFT code, 2 runs (76 atoms): 371 to 389 s each on 16 vCPUs (AMD EPYC)."]}